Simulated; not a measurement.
{"formula": "Lu2(CN2)3", "space_group": "R-3c", "property": "Seebeck coefficient against doping and temperature", "of": {"carriers": "holes"}, "method": {"name": "Boltzmann equation at a constant relaxation time, on HSE06's bands with spin–orbit coupling, as our own script fitted them to its levels and r²SCAN's", "program": "The DFT code and BoltzTraP2 26.3.1", "known_error": "In our only tests with gaps over 1 eV in r²SCAN, on three oxides and TiCoSb, whose gaps reach 2.2 eV, it fell short of all 14 measured coefficients, typically by a third. Our checks add no k-points between the lines that a note describes, so a value can occasionally be off by several times what they show, above all where many bands cross near an edge, as in a supercell."}, "notes": ["Each mass is that of one parabolic band with as many holes and the same conductivity or Seebeck coefficient.", "The values without an axis are for grains of all orientations side by side.", "While one sign of carrier conducts, the coefficient depends on how the relaxation time changes with energy, and not on its length. The second set of values has scattering in proportion to the density of states, which in doped crystals missed measurements by more, nearly always falling short, and sometimes had the wrong sign.", "Doping only moves the Fermi level in the static crystal's bands, which is crude at 10²¹ per cm³. Phonon drag and polarons are left out, and whether the crystal can be so doped or so heated isn't calculated.", "The remaining notes are on the crystal's structure and ground state.", "The gap in r²SCAN is typically 20 to 30% too narrow, by our tests."], "caution": "Some of these results are doubtful; see the notes after them.", "values": {"net_doping_per_cm3": [1e+18, 1e+19, 1e+20, 1e+21], "seebeck_coefficient_microvolt_per_K": {"300 K": [739, 541, 344, 158], "600 K": [806, 608, 410, 213], "900 K": [837, 638, 440, 242]}, "seebeck_coefficient_with_scattering_by_density_of_states_microvolt_per_K": {"300 K": [690, 491, 295, 120], "600 K": [778, 579, 382, 190], "900 K": [819, 621, 422, 226]}, "seebeck_coefficient_by_axis_microvolt_per_K": {"a": {"300 K": [769, 571, 373, 181], "600 K": [823, 625, 426, 227], "900 K": [848, 650, 451, 252]}, "c": {"300 K": [723, 525, 328, 143], "600 K": [794, 596, 398, 202], "900 K": [828, 629, 431, 233]}}, "conductivity_over_relaxation_time_1e18_per_ohm_m_s": {"300 K": [0.013, 0.13, 1.3, 12], "600 K": [0.0097, 0.097, 0.96, 9.0], "900 K": [0.0077, 0.077, 0.76, 7.2]}, "conductivity_over_relaxation_time_by_axis_1e18_per_ohm_m_s": {"a": {"300 K": [0.0068, 0.068, 0.68, 6.9], "600 K": [0.0061, 0.061, 0.61, 6.0], "900 K": [0.0052, 0.052, 0.52, 5.0]}, "c": {"300 K": [0.025, 0.25, 2.5, 21], "600 K": [0.017, 0.17, 1.7, 15], "900 K": [0.013, 0.13, 1.2, 12]}}, "fermi_level_below_the_valence_band_top_eV": {"300 K": [-0.16, -0.1, -0.04, 0.03], "600 K": [-0.38, -0.26, -0.14, -0.01], "900 K": [-0.62, -0.44, -0.26, -0.07]}, "conductivity_mass_in_electron_masses": {"300 K": [2.2, 2.2, 2.2, 2.4], "600 K": [2.9, 2.9, 2.9, 3.1], "900 K": [3.7, 3.7, 3.7, 3.9]}, "seebeck_mass_in_electron_masses": {"300 K": [6.7, 6.7, 6.7, 6.6], "600 K": [5.6, 5.6, 5.6, 5.4], "900 K": [4.8, 4.8, 4.7, 4.5]}, "highest_power_factor_over_relaxation_time_1e10_W_per_m_K2_s": {"300 K": 29, "600 K": 41, "900 K": 42}, "doping_at_that_power_factor_per_cm3": {"300 K": 9e+20, "600 K": 1e+21, "900 K": 1e+21}, "seebeck_coefficient_at_that_power_factor_microvolt_per_K": {"300 K": 167, "600 K": 213, "900 K": 242}, "gap_of_these_bands_eV": 5.4}, "structure": {"cell": {"a": 6.269, "c": 29.46}, "sites": [["Lu", "12c", 0, 0, 0.1641], ["C", "18e", 0.2965, 0, 0.25], ["N", "36f", 0.0042, 0.4099, 0.9559]], "relaxed_in": "r²SCAN", "starting_structure": "a measured one from the Crystallography Open Database"}, "ground_state": {"method": "r²SCAN", "program": "dft", "energy_above_hull_meV_per_atom": 0, "magnetic_order": "none"}, "notes_on_the_results": {"notes": ["The bands are r²SCAN's, corrected by a fit to HSE06's own levels at 34 k-points. Near the edges the fit misses a point that is left out of it by about 4 meV, on average.", "The bands have a gap of 5.40 eV, against a gap of 4.47 eV in r²SCAN with spin–orbit coupling.", "Within 0.3 eV of their top, the valence bands have maxima at the zone-boundary point k = (0, 0.5, 1) (3 valleys), at a point near k = (0, 0, 0.92) (2 valleys, 0.09 eV lower), at the zone-boundary point k = (0, 0, 1.5) (one valley, 0.15 eV lower), at the zone-boundary point k = (0, 0.5, 1) (3 valleys, 0.18 eV lower) and further off at other points. Here k is in the reciprocal axes of the conventional cell. Valleys with a barrier of under 15 meV between them count as one. Where two bands cross, the interpolation can make the crossing look like a valley.", "The sums count the calculated bands' states within 1.2 eV of the band edges, with BoltzTraP2's limit on the Fermi function's argument (fd._FD_XMAX) set to 60. For the second set, our script finds the mean squared velocity at each energy in bins of 0.005 meV, on up to eight randomly shifted k-meshes.", "BoltzTraP2 interpolated the bands from 594 k-points that symmetry leaves distinct, and misses further points near the edges by about 1 meV. The crystal's lattice planes lie up to 9.8 Å apart, so each k-point near a band edge was put on a line of 12 across the zone, at right angles to those planes. As a check, the sums were repeated with lines of half as many, and with a Fourier series that is smoother from one line to the next, each time with other random shifts. That changes the given tables of Seebeck coefficients and conductivities by 1% or less, with a coefficient's size taken as at least 86 μV/K and at most 500.", "The highest power factor is sought among the dopings of 10¹⁷ to 10²¹ per cm³ that give the coefficient the carriers' own sign, and leave the Fermi level within 0.5 eV of the gap. At 600 and 900 K it is still rising at one of those limits."]}, "run_times": {"this_property": ["r²SCAN+SOC single point with band energies, 8 runs (22 atoms, 32 k-points): from 12 s (bands at 4 k-points) to 1.9 min (bands at 76 k-points) on 16 vCPUs, summing to 6.6 min.", "Gaussian-process model of a hybrid's correction to the bands, 3 runs: 2 s each on 4 vCPUs (AMD EPYC), summing to 6 s.", "HSE06+SOC single point with band energies, 4 runs (22 atoms, 16 k-points, light settings): from 69 s (bands at 6 k-points) to 92 s (bands at 9 k-points) on 32 vCPUs (AMD EPYC), summing to 5.5 min.", "r²SCAN+SOC single point with band energies, 5 runs (22 atoms, 32 k-points): from 43 s to 91 s (both of those: bands at 65 k-points) on 16 vCPUs (Intel Xeon), summing to 4.7 min.", "BoltzTraP2, band interpolation and Boltzmann transport, 3 runs (22 atoms, 17 bands): from 60 s (594 irreducible k-points) to 65 s (573 irreducible k-points) on 4 vCPUs (Intel Xeon), summing to 3.1 min.", "BoltzTraP2, band interpolation and search for valleys (22 atoms, 17 bands, 274 irreducible k-points): 6 s on 4 vCPUs (Intel Xeon).", "Together these used 6.2 vCPU-hours."]}}